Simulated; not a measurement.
{"what": "the C 1s and Si 2p XPS lines at a defect", "defect": "interstitial C", "place": "0.9 Å into the 4H-SiC from interface 1, 4H-SiC(1-100) under SiO₂", "stack": "SiO₂ on 4H-SiC(1-100)", "series": ["XPS lines: interstitial C in a stack of SiO₂ on 4H-SiC(1-100), by its depth at interface 1, 4H-SiC(1-100) under SiO₂"], "model": "The clean cell has 265 atoms and is 12.3 × 10.1 Å in the plane. It repeats 13 Å of 4H-SiC and 12 Å of amorphous SiO₂, with no vacuum. In the plane the 4H-SiC has r²SCAN's lattice constant (a = 3.078 Å). The film is one small, fully bonded network of about 2.2 g/cm³, which stands in for the glass. Interface 1 has seven Si–O, four C–Si and three C–O bonds to the film. Interface 2 has seven Si–O, five C–Si and two C–O bonds to the film. The cell is one of 48 networks that were annealed by switching bonds under a model of springs, with four H atoms on chosen sorts of site. The learned potential PET-MAD relaxed the lowest, and r²SCAN chose among eight for a low energy, a clean gap, a small field in the channel and a usual density. The cell was aged until 47 anneals and pushes with PET-MAD proposed nothing that r²SCAN put 0.01 eV lower. r²SCAN then relaxed its atoms and its period. A real interface has many local structures, and this is only one.", "method": "XPS binding energies by ΔSCF in VASP 6.6.1, with plane waves to 420 eV and PAW potentials, in the screened hybrid HSE06, the meta-GGA r²SCAN and the GGA PBEsol, each self-consistent. A binding energy is the total energy with one core electron taken from one atom, less the ground state's, with the atoms held. The valence electrons relax about the hole. The hole is spherical and has no spin, and the other core electrons are frozen, so there are no multiplets, spin–orbit splittings, satellites or widths. The structures were relaxed beforehand in our DFT code's HSE06. The runs have the one k-point (¼, ¼, ¼). The electron leaves the cell, and the hole's periodic images are removed by this study's own solution of Komsa and Pasquarello's model, with the layers' calculated optical permittivities. That leaves a lone hole at its nearest interface, with the thick layer on each side going on for ever, and with any layer of under 8.5 Å between them as it is. No layer has free carriers. The defect has the lowest form that a search found near its site, from starts that were built by rule or proposed by learned potentials. It's named as it was built, and its bonds show what it became. Only a few of the added and near atoms have a hole. Most near ones were picked for a bond to an added atom or for the largest change of their potential in our DFT code, so they aren't typical. Each charge has the spin that a search for lower electronic states found in our DFT code, and keeps it with the hole. Of the charges that stayed at the defect, those given are up to three that HSE06 has lowest as the Fermi level crosses the gap of 4H-SiC, with the one at its top, and the neutral one of a bare O vacancy. None under −4 was tried, and those over +4 only for some impurities and added protons. The defect's own images are removed by that model too, with static permittivities, and its cell is lined up with the clean stack at the far atoms. The PAW files are C, H, O and Si_GW. VASP's warning from BRMIX comes once, as a charged cell's run starts from neutral atoms' densities, and is harmless there. Where mixing didn't settle, a run went on by direct minimisation, and any error from FEXCP is that first try's.", "known_errors": "Against measurements, this study's HSE06 values (r²SCAN's at metals) were off on average by 0.32 eV (28.4%) in 55 shifts of atoms at interfaces or defects (with the right sign in 50 of the 51 of 0.3 eV or more), 0.33 eV (12.1%) in 16 shifts between layers (with the right sign in 16 of the 16 of 0.3 eV or more) and 0.42 eV (42% of a typical shift of 1 eV) in 38 lines counted from another element's or from a metal's Fermi level. Our marks are 25% with nine right signs in ten for each of the first two groups, and 0.5 eV for the third. By those, the first misses. Without GeO₂'s values, whose miss led us to change Ge's PAW file, the first group was 0.29 eV (26.6%) off, and the first misses. 49 more measured values have no calculated one. A measured peak's assignment to a bonding is itself often inferred, and some were measured on another shell, as Ga's and Ge's 3d. Of the shifts in the first two groups, Si's 36 were 0.20 eV (10.8%) off. As a test of the frozen core, HSE06's shifts between gas molecules were set against all-electron ΔSCF in PySCF: C 1s was, on average over 6 shifts, 0.09 eV (2%) off, mostly too large; Si 2p was, on average over 5 shifts, 0.26 eV (12%) too large. In r²SCAN, a cell of twice the area moved six shifts in three clean stacks by up to 0.04 eV (4% of a shift of 1 eV), and a 4 × 4 mesh of k-points by up to 0.01. A shift between two layers includes this model's interface dipole. Its error can only be judged from the band offsets, which have the functional's own error too. Over this study's defects the size checks average 0.02, 0.03 and 0.07 eV at charges 0, ±1 and ±2 (about 9, 3 and 6% of the initial-state changes), though far-reaching forms have none. At ±3 and ±4, where few have one, the correction for the defect's images averages 0.4 eV (25%). No higher charge has one, so those are the least sure. ", "notes": ["With the defect in charge +2, Si153 lies 1.8 Å from its own site in the clean stack; 4 bonds beyond the defect's own atoms have formed or broken, so the changes include a rearrangement of the stack.", "With the defect in charge +1, the added atom has pushed one of the stack's own over 2 Å away; Si153 lies 2.0 Å from its own site in the clean stack; 4 bonds beyond the defect's own atoms have formed or broken, so the changes include a rearrangement of the stack.", "With the defect in charge 0, the added atom has pushed one of the stack's own over 2 Å away; Si153 lies 2.2 Å from its own site in the clean stack; 4 bonds beyond the defect's own atoms have formed or broken, so the changes include a rearrangement of the stack.", "With the defect in charge −1, the added atom has pushed one of the stack's own over 2 Å away; Si153 lies 2.2 Å from its own site in the clean stack; 4 bonds beyond the defect's own atoms have formed or broken, so the changes include a rearrangement of the stack.", "In HSE06, r²SCAN and PBEsol the hole on C266 in charge −1 moves the unpaired electrons among the defect's atoms, which is counted in its screening, though sudden photoemission need not do that.", "An unpaired electron splits the lines of the atoms that it lies on, and the values are of the mean.", "No value is given where it wasn't run, as r²SCAN's hole had drawn electrons into an empty level. That is so in HSE06 for C266 in charge +2, C266 in charge +1 and Si153 in charge +1.", "No value is given where the hole pulls an empty level under the filled ones, and draws electrons into it, which sudden photoemission need not do. That is so in r²SCAN and PBEsol for C266 in charge +2, C147 in charge +2, Si153 in charge +2, C266 in charge +1 and Si153 in charge +1.", "No value is given where a run didn't converge or gave no result. That is so in HSE06 for Si153 in charge +2."], "conventions": "A shift is positive where the binding energy is higher, and counts from a layer's mean line in the clean stack: C 1s and Si 2p from that of the 4H-SiC. A mean line is that of the layer's regular inner atoms, with their mean initial state and the mean screening of up to three of them. A shift's initial-state part is that of the core's Kohn–Sham level in the ground state, and its final-state part is the rest, which comes from how the hole is screened. Each binding energy is calculated as a difference from the same line in a gas, and put on an absolute scale by the measured C 1s at 290.91 eV in CH₄ (as given in Huang, J. Chem. Theory Comput., 20, 7990, 2024) and Si 2p at 107.3 eV in SiH₄ (as given in Ozaki, arXiv:1607.05544, 2016). A shift uses no measured value. The valence edge of 4H-SiC is its bulk's, at the layer's middle in the clean stack, in each functional's own bands, and a crystal's includes spin–orbit coupling. Its distance from this cell's last filled level is our DFT code's, with r²SCAN's for PBEsol. A measurement from the Fermi level is higher by that level's height over the edge. An IAO charge is an atom's charge in our DFT code's intrinsic atomic orbitals, in HSE06, without the hole. Atoms keep their numbers in the clean stack. A depth counts from the plane that divides two layers, which an interface's own atoms can lie on either side of. Both interfaces are 4H-SiC(1-100) under SiO₂. Added atoms follow the last. A change is an atom's binding energy with the defect, less its own in the clean stack. Places in Å count from the defect's centre, with z across the layers. A size check is what a cell of twice the area, relaxed again, would add to a line's initial-state part, going by the potential at that atom in our DFT code's HSE06. The values don't include it.", "mean_lines_of_the_clean_stack": [{"line": "Si 2p", "layer": "4H-SiC", "inner_atoms": 40, "of_which_a_hole_counts_in_the_mean": 1, "shift_eV": "the zero", "Si 2p binding energy from the valence edge of 4H-SiC, eV": {"HSE06": 99.23, "r²SCAN": 99.6, "PBEsol": 99.8}, "standard_deviation_of_their_initial_state_shifts_in_PBEsol_eV": 0.05, "slope_of_the_layer's_initial_state_shifts_along_z_in_PBEsol_eV_per_nm": 0.02, "part of the line that is screening by the other layers, in the continuum model, eV": 0.04}, {"line": "C 1s", "layer": "4H-SiC", "inner_atoms": 40, "of_which_a_hole_counts_in_the_mean": 1, "shift_eV": "the zero", "C 1s binding energy from the valence edge of 4H-SiC, eV": {"HSE06": 281.51, "r²SCAN": 281.82, "PBEsol": 282.28}, "standard_deviation_of_their_initial_state_shifts_in_PBEsol_eV": 0.06, "slope_of_the_layer's_initial_state_shifts_along_z_in_PBEsol_eV_per_nm": 0.02, "part of the line that is screening by the other layers, in the continuum model, eV": 0.04}, {"line": "Si 2p", "layer": "amorphous SiO₂", "inner_atoms": 17, "of_which_a_hole_counts_in_the_mean": 3, "shift_eV": {"HSE06": 2.61, "r²SCAN": 2.68, "PBEsol": 2.49}, "Si 2p binding energy from the valence edge of 4H-SiC, eV": {"HSE06": 101.84, "r²SCAN": 102.28, "PBEsol": 102.3}, "standard_deviation_of_their_initial_state_shifts_in_PBEsol_eV": 0.27, "slope_of_the_layer's_initial_state_shifts_along_z_in_PBEsol_eV_per_nm": 0.3, "part of the line that is screening by the other layers, in the continuum model, eV": -0.21}], "the_same_atoms_in_the_clean_stack": [{"atom": "C147", "place": "1.1 Å into the 4H-SiC from interface 1", "bonds_angstrom": {"Si153": 1.869, "Si145": 1.873, "Si154": 1.881, "Si122": 1.899}, "iao_charge": -1.09, "C 1s shift, eV": {"HSE06": 0.1, "r²SCAN": 0.11, "PBEsol": 0.1}, "parts_of_PBEsol's_shift_eV": {"initial_state": -0.06, "final_state": 0.16}}, {"atom": "Si153", "place": "0.2 Å into the 4H-SiC from interface 1", "bonds_angstrom": {"O257": 1.62, "C147": 1.869, "C140": 1.878, "C155": 1.907}, "iao_charge": 1.29, "Si 2p shift, eV": {"HSE06": 0.55, "r²SCAN": 0.57, "PBEsol": 0.52}, "parts_of_PBEsol's_shift_eV": {"initial_state": 0.17, "final_state": 0.35}}], "with_the_defect": [{"charge": "+2", "net_spin_moment_mu_B": 0, "Fermi levels at which our DFT code's HSE06 has it lowest of the charges that stayed at the defect, in eV over the valence edge of 4H-SiC where that layer comes nearest, in a gap of 3.13 eV": [0.0, 0.53], "place": "0.9 Å into the 4H-SiC from interface 1", "new_bonds_angstrom": {"C140–C266": 1.47, "C147–C266": 1.49, "Si153–O200": 1.55, "C155–C266": 1.53}, "broken_bonds_angstrom": {"C140–Si153": 3.34, "C147–Si153": 3.07, "C155–O200": 2.8}, "atoms_with_a_hole": [{"atom": "C266", "which": "added", "place": "0.9 Å into the 4H-SiC from interface 1", "bonds_angstrom": {"C140": 1.466, "C147": 1.491, "C155": 1.53}, "bond_angles_degrees": [116, 116, 128], "iao_charge": 0.18, "size_check_eV": 0.01}, {"atom": "C147", "which": "bonded to the added C", "place": "1.1 Å into the 4H-SiC from interface 1", "bonds_angstrom": {"C266": 1.491, "Si145": 1.947, "Si122": 2.0, "Si154": 2.005}, "iao_charge": -0.71, "C 1s shift, eV": {"HSE06": 2.37}, "change_eV": {"HSE06": 2.27}, "size_check_eV": 0.0}, {"atom": "Si153", "which": "2.4 Å from the defect's centre", "place": "1.2 Å into the amorphous SiO₂ from interface 1", "bonds_angstrom": {"O200": 1.549, "O257": 1.554, "C155": 1.779}, "bond_angles_degrees": [114, 119, 124], "iao_charge": 1.67, "size_check_eV": 0.05}], "near_atoms_angstrom": {"C266": [0.0, 0.0, 0.0], "C140": [-1.32, -0.61, -0.19], "C147": [1.34, -0.61, -0.22], "C155": [0.0, 1.49, 0.36], "Si153": [0.36, 1.17, 2.07], "Si121": [-1.51, 0.05, -2.08], "Si122": [1.54, 0.02, -2.11], "O257": [0.29, -0.29, 2.59], "Si139": [-1.46, -2.52, -0.25], "Si141": [1.56, 2.51, -0.33], "Si137": [-1.57, 2.52, -0.22], "Si145": [1.54, -2.55, -0.26], "C111": [0.02, -0.62, -2.93], "Si158": [-2.98, 0.04, 0.74], "Si154": [3.03, 0.06, 0.61], "C123": [-1.53, 1.93, -2.0], "C124": [1.56, 1.9, -2.06]}, "PBEsol's initial-state changes of the near atoms' lines, with no hole, eV": {"C140 1s": 2.0, "C147 1s": 2.31, "C155 1s": 1.1, "Si153 2p": 2.69, "Si121 2p": 1.03, "Si122 2p": 1.08, "O257 1s": 2.23, "Si139 2p": 0.84, "Si141 2p": 1.5, "Si137 2p": 1.22, "Si145 2p": 0.95, "C111 1s": 0.78, "Si158 2p": 1.23, "Si154 2p": 1.49, "C123 1s": 0.73, "C124 1s": 1.02}}, {"charge": "+1", "net_spin_moment_mu_B": 1, "hirshfeld_spins_in_dft's_HSE06": {"Si153": 0.54}, "Fermi levels at which our DFT code's HSE06 has it lowest of the charges that stayed at the defect, in eV over the valence edge of 4H-SiC where that layer comes nearest, in a gap of 3.13 eV": [0.54, 1.58], "place": "0.9 Å into the 4H-SiC from interface 1", "new_bonds_angstrom": {"C140–C266": 1.5, "C147–C266": 1.51, "Si153–O200": 1.59, "C155–C266": 1.47}, "broken_bonds_angstrom": {"C140–Si153": 3.33, "C147–Si153": 3.38, "C155–O200": 2.74}, "atoms_with_a_hole": [{"atom": "C266", "which": "added", "place": "0.9 Å into the 4H-SiC from interface 1", "bonds_angstrom": {"C155": 1.473, "C140": 1.502, "C147": 1.515}, "bond_angles_degrees": [116, 118, 125], "iao_charge": 0.19, "size_check_eV": 0.0}, {"atom": "C147", "which": "bonded to the added C", "place": "1.1 Å into the 4H-SiC from interface 1", "bonds_angstrom": {"C266": 1.515, "Si145": 1.942, "Si122": 1.966, "Si154": 1.984}, "iao_charge": -0.73, "C 1s shift, eV": {"HSE06": 1.7, "r²SCAN": 1.67, "PBEsol": 1.52}, "parts_of_PBEsol's_shift_eV": {"initial_state": 1.56, "final_state": -0.04}, "change_eV": {"HSE06": 1.6, "r²SCAN": 1.56, "PBEsol": 1.42}, "parts_of_PBEsol's_change_eV": {"initial_state": 1.62, "final_state": -0.2}, "size_check_eV": -0.02}, {"atom": "Si153", "which": "2.5 Å from the defect's centre", "place": "1.3 Å into the amorphous SiO₂ from interface 1", "bonds_angstrom": {"O200": 1.589, "O257": 1.623, "C155": 1.91}, "bond_angles_degrees": [103, 107, 113], "iao_charge": 1.26, "size_check_eV": 0.03}], "near_atoms_angstrom": {"C266": [0.0, 0.0, 0.0], "C155": [-0.01, 1.44, 0.3], "C140": [-1.34, -0.65, -0.21], "C147": [1.34, -0.66, -0.24], "Si153": [-0.02, 1.23, 2.2], "O257": [0.36, -0.32, 2.51], "Si121": [-1.52, -0.02, -2.07], "Si122": [1.53, -0.04, -2.1], "Si141": [1.53, 2.43, -0.33], "Si137": [-1.57, 2.45, -0.25], "Si139": [-1.47, -2.56, -0.26], "Si145": [1.53, -2.59, -0.27], "C111": [0.0, -0.67, -2.95], "Si154": [3.01, 0.0, 0.61], "Si158": [-2.98, -0.01, 0.72], "C123": [-1.56, 1.87, -2.04], "C124": [1.55, 1.84, -2.09]}, "PBEsol's initial-state changes of the near atoms' lines, with no hole, eV": {"C155 1s": 0.1, "C140 1s": 1.43, "C147 1s": 1.62, "Si153 2p": 1.18, "O257 1s": 0.86, "Si121 2p": 0.53, "Si122 2p": 0.56, "Si141 2p": 0.85, "Si137 2p": 0.62, "Si139 2p": 0.47, "Si145 2p": 0.53, "C111 1s": 0.36, "Si154 2p": 0.84, "Si158 2p": 0.77, "C123 1s": 0.26, "C124 1s": 0.53}}, {"charge": "0", "net_spin_moment_mu_B": 0, "Fermi levels at which our DFT code's HSE06 has it lowest of the charges that stayed at the defect, in eV over the valence edge of 4H-SiC where that layer comes nearest, in a gap of 3.13 eV": [1.59, 2.93], "place": "0.9 Å into the 4H-SiC from interface 1", "new_bonds_angstrom": {"C140–C266": 1.54, "C147–C266": 1.55, "Si153–O200": 1.63, "C155–C266": 1.41}, "broken_bonds_angstrom": {"C140–Si153": 3.37, "C147–Si153": 3.58, "C155–O200": 2.71}, "atoms_with_a_hole": [{"atom": "C266", "which": "added", "place": "0.9 Å into the 4H-SiC from interface 1", "bonds_angstrom": {"C155": 1.412, "C140": 1.543, "C147": 1.55}, "bond_angles_degrees": [117, 119, 124], "iao_charge": 0.12, "C 1s shift, eV": {"HSE06": 2.46, "r²SCAN": 2.35, "PBEsol": 2.15}, "parts_of_PBEsol's_shift_eV": {"initial_state": 2.43, "final_state": -0.28}, "size_check_eV": -0.03}, {"atom": "C147", "which": "bonded to the added C", "place": "1.1 Å into the 4H-SiC from interface 1", "bonds_angstrom": {"C266": 1.55, "Si145": 1.928, "Si122": 1.933, "Si154": 1.961}, "iao_charge": -0.75, "C 1s shift, eV": {"HSE06": 1.01, "r²SCAN": 0.99, "PBEsol": 0.92}, "parts_of_PBEsol's_shift_eV": {"initial_state": 0.89, "final_state": 0.03}, "change_eV": {"HSE06": 0.91, "r²SCAN": 0.88, "PBEsol": 0.81}, "parts_of_PBEsol's_change_eV": {"initial_state": 0.95, "final_state": -0.14}, "size_check_eV": -0.04}, {"atom": "Si153", "which": "2.6 Å from the defect's centre", "place": "1.5 Å into the amorphous SiO₂ from interface 1", "bonds_angstrom": {"O200": 1.632, "O257": 1.693, "C155": 2.147}, "bond_angles_degrees": [90, 98, 103], "iao_charge": 0.84, "Si 2p shift, eV": {"HSE06": -0.09, "r²SCAN": -0.1, "PBEsol": -0.01}, "parts_of_PBEsol's_shift_eV": {"initial_state": -0.29, "final_state": 0.28}, "change_eV": {"HSE06": -0.65, "r²SCAN": -0.67, "PBEsol": -0.53}, "parts_of_PBEsol's_change_eV": {"initial_state": -0.46, "final_state": -0.07}, "size_check_eV": 0.0}], "near_atoms_angstrom": {"C266": [0.0, 0.0, 0.0], "C155": [-0.02, 1.39, 0.22], "C140": [-1.37, -0.69, -0.2], "C147": [1.36, -0.71, -0.24], "Si121": [-1.53, -0.07, -2.03], "Si122": [1.53, -0.1, -2.07], "O257": [0.45, -0.35, 2.52], "Si153": [-0.21, 1.2, 2.35], "Si141": [1.52, 2.37, -0.34], "Si137": [-1.57, 2.39, -0.24], "Si139": [-1.49, -2.59, -0.24], "C111": [-0.01, -0.72, -2.93], "Si145": [1.53, -2.63, -0.25], "Si154": [2.99, -0.05, 0.63], "Si158": [-2.98, -0.06, 0.75], "C123": [-1.57, 1.82, -2.05], "C124": [1.55, 1.79, -2.1]}, "PBEsol's initial-state changes of the near atoms' lines, with no hole, eV": {"C155 1s": -0.78, "C140 1s": 0.82, "C147 1s": 0.95, "Si121 2p": 0.01, "Si122 2p": 0.03, "O257 1s": -0.42, "Si153 2p": -0.46, "Si141 2p": 0.25, "Si137 2p": 0.05, "Si139 2p": 0.07, "C111 1s": -0.04, "Si145 2p": 0.12, "Si154 2p": 0.26, "Si158 2p": 0.25, "C123 1s": -0.2, "C124 1s": 0.05}}, {"charge": "−1", "net_spin_moment_mu_B": 1, "hirshfeld_spins_in_dft's_HSE06": {"Si153": 0.11, "C266": 0.31}, "Fermi levels at which our DFT code's HSE06 has it lowest of the charges that stayed at the defect, in eV over the valence edge of 4H-SiC where that layer comes nearest, in a gap of 3.13 eV": [2.94, 3.13], "place": "0.9 Å into the 4H-SiC from interface 1", "new_bonds_angstrom": {"C140–C266": 1.55, "C147–C266": 1.57, "Si153–O200": 1.66, "C155–C266": 1.48}, "broken_bonds_angstrom": {"C140–Si153": 3.4, "C147–Si153": 3.58, "C155–O200": 2.7}, "atoms_with_a_hole": [{"atom": "C266", "which": "added", "place": "1.0 Å into the 4H-SiC from interface 1", "bonds_angstrom": {"C155": 1.482, "C140": 1.555, "C147": 1.565}, "bond_angles_degrees": [117, 119, 124], "iao_charge": -0.05, "C 1s shift, eV": {"HSE06": 0.66, "r²SCAN": 0.73, "PBEsol": 0.72}, "parts_of_PBEsol's_shift_eV": {"initial_state": 1.29, "final_state": -0.57}, "size_check_eV": -0.05}, {"atom": "C147", "which": "bonded to the added C", "place": "1.1 Å into the 4H-SiC from interface 1", "bonds_angstrom": {"C266": 1.565, "Si122": 1.897, "Si145": 1.906, "Si154": 1.948}, "iao_charge": -0.76, "C 1s shift, eV": {"HSE06": 0.29, "r²SCAN": 0.3, "PBEsol": 0.29}, "parts_of_PBEsol's_shift_eV": {"initial_state": 0.26, "final_state": 0.03}, "change_eV": {"HSE06": 0.19, "r²SCAN": 0.19, "PBEsol": 0.19}, "parts_of_PBEsol's_change_eV": {"initial_state": 0.32, "final_state": -0.13}, "size_check_eV": -0.04}, {"atom": "Si153", "which": "2.7 Å from the defect's centre", "place": "1.4 Å into the amorphous SiO₂ from interface 1", "bonds_angstrom": {"O200": 1.659, "O257": 1.726, "C155": 1.994}, "bond_angles_degrees": [95, 98, 101], "iao_charge": 0.72, "Si 2p shift, eV": {"HSE06": -1.47, "r²SCAN": -1.44, "PBEsol": -1.17}, "parts_of_PBEsol's_shift_eV": {"initial_state": -1.28, "final_state": 0.11}, "change_eV": {"HSE06": -2.03, "r²SCAN": -2.0, "PBEsol": -1.69}, "parts_of_PBEsol's_change_eV": {"initial_state": -1.45, "final_state": -0.24}, "size_check_eV": -0.02}], "near_atoms_angstrom": {"C266": [0.0, 0.0, 0.0], "C155": [-0.01, 1.42, 0.42], "C140": [-1.38, -0.71, -0.12], "C147": [1.38, -0.72, -0.17], "Si121": [-1.5, -0.09, -1.92], "Si122": [1.52, -0.11, -1.96], "O257": [0.56, -0.33, 2.54], "Si153": [-0.18, 1.23, 2.4], "Si141": [1.49, 2.36, -0.23], "Si137": [-1.53, 2.38, -0.15], "C111": [0.0, -0.75, -2.86], "Si139": [-1.48, -2.59, -0.16], "Si145": [1.54, -2.62, -0.17], "Si154": [2.99, -0.07, 0.72], "Si158": [-2.96, -0.07, 0.83], "C123": [-1.56, 1.81, -1.96], "C124": [1.55, 1.78, -2.0]}, "PBEsol's initial-state changes of the near atoms' lines, with no hole, eV": {"C155 1s": -1.7, "C140 1s": 0.19, "C147 1s": 0.32, "Si121 2p": -0.53, "Si122 2p": -0.51, "O257 1s": -1.13, "Si153 2p": -1.45, "Si141 2p": -0.25, "Si137 2p": -0.49, "C111 1s": -0.53, "Si139 2p": -0.36, "Si145 2p": -0.33, "Si154 2p": -0.22, "Si158 2p": -0.25, "C123 1s": -0.65, "C124 1s": -0.38}}], "agreement_of_the_functionals_on_the_changes": {"margin": 0.1, "all methods": {"on_each_atom's_sign": {"agree": 5, "disagree": 0}, "on_each_pair's_order": {"agree": 10, "disagree": 0}}, "r²SCAN against HSE06": {"on_each_atom's_sign": {"agree": 5, "disagree": 0}, "on_each_pair's_order": {"agree": 10, "disagree": 0}, "mean_difference": -0.012, "mean_absolute_difference_as_percent_of_the_mean_size": 2.2, "mean_absolute_difference_in_changes_between_atoms_as_percent_of_their_mean_size": 1.9}, "PBEsol against HSE06": {"on_each_atom's_sign": {"agree": 5, "disagree": 0}, "on_each_pair's_order": {"agree": 10, "disagree": 0}, "mean_difference": 0.036, "mean_absolute_difference_as_percent_of_the_mean_size": 13.8, "mean_absolute_difference_in_changes_between_atoms_as_percent_of_their_mean_size": 14.3}}, "median minutes for one hole on 32 CPUs, with each functional starting from the last one's orbitals": {"PBEsol": 3.4, "r²SCAN": 4.9, "HSE06": 20.4}, "run_times": ["single points of the ground state in VASP, in PBEsol, then r²SCAN, then HSE06, 5 runs (265 to 266 atoms): 1,917 to 3,280 s each on 32 vCPUs (AMD EPYC, Intel Xeon).", "single points with a core hole in VASP, in PBEsol, then r²SCAN, then HSE06, 16 runs (265 to 266 atoms): 1,156 to 5,413 s each on 32 vCPUs (AMD EPYC, Intel Xeon).", "single points with a core hole in VASP, in PBEsol, then r²SCAN, 5 runs (266 atoms): 284 to 1,632 s each on 32 vCPUs (AMD EPYC, Intel Xeon)."]}